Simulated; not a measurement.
{"formula": "CdZn4Te4S", "space_group": "Imm2", "property": "vacancy", "of": {"defect": "Te vacancy", "site": ["Te", "4d", 0, 0.1009, 0.3018], "charge": 0}, "method": {"name": "r²SCAN+rVV10 supercell, relaxed in a fixed cell", "program": "dft", "known_error": "In 25 pure metals the vacancy's energy was 0.3 eV from the measured one on average and up to 1.1 eV off, and five vacancies other than O's in compounds with a gap were 0.2 to 1.1 eV too low; no alloy or metallic compound was checked, and of magnetic compounds only two oxides, whose O vacancies were 0.3 and 0.9 eV too high."}, "notes": ["It is in a supercell of 60 atoms that repeats every 12.7 Å.", "In the compound the chemical potential of Te is at most its element's, and wherever it is lower, the vacancy costs less by as much.", "Only the neutral defect was calculated, though in a crystal with a gap a charged one may cost less.", "An element's sites are numbered in the order in which the structure lists them.", "The values leave out spin–orbit coupling.", "The remaining notes are on the crystal's structure and ground state.", "The gap in r²SCAN+rVV10 is typically 20 to 30% too narrow, by our tests.", "With spin–orbit coupling a gap in r²SCAN+rVV10 is usually too narrow, so it needn't be nearer the real one than the gap without."], "values": {"formation_energy_with_its_atom_put_in_its_element_eV": 3.15, "the_same_with_no_atom_moved_eV": 4.27, "element_as": "trigonal Te (space group P3_121)", "change_of_net_moment_muB": 0.0}, "structure": {"cell": {"a": 4.276, "b": 21.19, "c": 6.039}, "sites": [["Cd", "2a", 0, 0, 0], ["Zn", "4d", 0, 0.2031, 0.0543], ["Zn", "4d", 0, 0.4078, 0.0528], ["Te", "4d", 0, 0.1009, 0.3018], ["Te", "4d", 0, 0.3045, 0.3023], ["S", "2b", 0, 0.5, 0.2638]], "relaxed_in": "r²SCAN+rVV10", "starting_structure": "a calculated one, made by putting other elements into a structure from the Materials Project or the Crystallography Open Database and relaxing it with the learned potential PET-OMat"}, "ground_state": {"method": "r²SCAN+rVV10", "program": "dft", "energy_above_hull_meV_per_atom": 28, "magnetic_order": "none"}, "notes_on_the_results": {"notes": ["Of the sites that DFT relaxed, the cheapest is Te1.", "Relaxing moves the nearest atoms: 3 Zn by between 0.59 Å inwards and 0.43 Å outwards; 1 Cd by 1.02 Å inwards. The only distance that shortens by 0.4 Å or more, to under 3.6 Å, is Cd–Zn, from 4.32 to 2.66 Å.", "The crystal's gap in r²SCAN+rVV10 is 1.54 eV, and the vacancy leaves no level deep in it, and no free electrons or holes. Its filled levels lie in the valence band or near it, so any electrons that it frees lie that low, which doesn't rule out a deep donor.", "A learned potential (PET-OMat) gave DFT its first guesses. It also pushed the atoms around this vacancy to look for other minima, and the lowest that it reached in that way led DFT to a higher form. From the undistorted crystal, DFT reached the same energy. Also relaxed: Te2 from a pushed guess, 0.25 eV higher (its largest move is Zn's 0.91 Å and its shortest new contact is Zn–Zn at 2.50 Å); Te2 from its first guess, 0.37 eV higher (its largest move is Zn's 0.94 Å and its shortest new contact is Zn–Zn at 2.80 Å); Te1 from a pushed guess, 0.39 eV higher (its largest move is Zn's 0.88 Å and its shortest new contact is Zn–Zn at 2.53 Å)."]}, "run_times": {"this_property": ["The learned potential PET-OMat, relaxations of a supercell with a vacancy (59 atoms, 2 defect positions): 56 s on 16 vCPUs (AMD EPYC).", "r²SCAN+rVV10 relaxation in a fixed cell, 7 runs (8 k-points): from 38 s (59 atoms, 6 steps) to 4.4 min (59 atoms, 12 steps) on 16 vCPUs, summing to 12 min.", "r²SCAN+rVV10 single point, 15 runs (59 atoms): from 24 s (12 k-points) to 2.4 min (8 k-points, spin-polarised) on 16 vCPUs, summing to 19 min.", "r²SCAN+rVV10 single point, 2 runs (10 atoms): 22 s (48 k-points) and 45 s (72 k-points) on 4 vCPUs (Intel Xeon).", "Together these used 8.6 vCPU-hours.", "Its runs, timed or not, include those on the perfect crystal, but not any shared ones behind its element's energy."]}}